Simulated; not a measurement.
{"formula": "KNaCoCl4", "space_group": "P2_1/m", "property": "refractive index and optical absorption", "method": {"name": "r²SCAN+U+rVV10 by independent particles, moved to HSE06's gap, without excitons, local fields, phonons or spin–orbit coupling", "program": "dft", "known_error": "We have no test on magnets, and in our tests on 54 other crystals with direct gaps over 1.2 eV, it missed the refractive index measured below the gap by 3% on average."}, "notes": ["In a magnet one shift for all transitions is crude, and those within an ion's own shell, which colour many such crystals, are missing.", "The onsets share the error of HSE06's gap. In our tests on 44 magnetic insulators of 3d metals, HSE06 missed the measured gap, mostly an edge of absorption, by 0.7 eV on average, and was usually too wide.", "The remaining notes are on the crystal's structure and ground state.", "In our tests on five chlorides and bromides, the gap in r²SCAN with a U was up to 1.5 eV too narrow.", "r²SCAN+U+rVV10 can choose the wrong magnetic order, or give one to a crystal that really has none."], "structure": {"cell": {"a": 6.669, "b": 6.83, "c": 8.236, "beta": 107.2}, "sites": [["K", "2e", 0.2544, 0.25, 0.4434], ["Na", "2e", 0.2784, 0.25, 0.9442], ["Co", "2e", 0.7342, 0.25, 0.8233], ["Cl", "2e", 0.9248, 0.25, 0.637], ["Cl", "2e", 0.9525, 0.25, 0.0901], ["Cl", "4f", 0.4992, 0.4978, 0.2273]], "relaxed_in": "r²SCAN+U+rVV10 (U = 2.3 eV on Co)", "starting_structure": "a calculated one from the Alexandria database"}, "values": {"refractive_index_at_long_wavelengths": 1.64, "electronic_permittivity": 2.68, "refractive_index_at_589_nm": 1.66, "refractive_index_at_589_nm_by_polarisation": {"along b": 1.65, "at 11° from c": 1.66, "at 29° from a": 1.67}, "birefringence_at_long_wavelengths": 0.018, "birefringence_at_589_nm": 0.019, "abbe_number": 41, "onset_of_direct_absorption_at_1_per_μm_eV": 4.77, "onset_above_band_gap_eV": 0.03, "onset_of_direct_absorption_at_10_per_μm_eV": 5.64, "direct_absorption_at_589_nm_per_μm": 0, "efficiency_of_an_ideal_solar_cell_0.5_μm_thick_by_direct_absorption_percent": 0.0}, "ground_state": {"method": "r²SCAN+U+rVV10", "program": "dft", "energy_above_hull_meV_per_atom": 41, "magnetic_order": "antiferromagnetic"}, "notes_on_the_results": {"notes": ["Every transition is moved up by 1.04 eV, which makes the least direct gap 4.75 eV, as in HSE06. That is also its band gap, to within 0.02 eV.", "The transition across r²SCAN+U+rVV10's least direct gap is weak: its Kane energy 2|p|²/m is 0.01 eV, as a mean over polarisations. The first transition at that point whose mean Kane energy is 1 eV or more lies 2.93 eV higher.", "The polarisations' onsets lie close together: their spread, from where one reaches 1 per μm to where all do, is 0.04 eV.", "Up to 12 eV, the mean ε₂, smoothed by 0.1 eV, has 6 peaks, of which the lowest in energy and the most prominent are 0.52 at 5.0 eV, 0.92 at 5.8 eV, 2.0 at 8.2 eV and 3.9 at 9.9 eV."]}, "run_times": {"this_property": ["HSE06 single point with band energies (28 atoms, 12 k-points, bands at 5 k-points, spin-polarised): 86 s on 32 vCPUs (Intel Xeon).", "r²SCAN+U+rVV10 single point with independent-particle optics (28 atoms, 63 k-points, 276 bands, k·p interpolation between the k-points, spin-polarised): 4.5 min on 16 vCPUs (Intel Xeon).", "r²SCAN+U+rVV10 single point with independent-particle optics (28 atoms, 63 k-points, 1 k-point for the optics, 85 empty bands, spin-polarised): 2.6 min on 16 vCPUs (Intel Xeon).", "Together these used 2.6 vCPU-hours."]}}